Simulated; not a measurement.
{"subject": "A step of wet etching: the Ge–H bond of GeH(GeH₃)₂–H, attacked in water by OH⁻, with 6 further water molecules", "context": "The cluster is a free molecule that stands for one site of germanium, with no lattice to hold it. The etchant is met in TMAH, KOH and ammonia baths. Clusters and etchants are crossed systematically, so this needn't be a workable etch, and one step's rate isn't a film's etch rate.", "cluster_smiles": "[GeH3][GeH:1]([GeH3])[H:2]", "etchant_smiles": "[OH-:3]", "numbered_atoms": "1 is the centre, 2 leaves it, and 3 or an atom like it attacks. Protons on N, O, S and halogens are free to move, so the names are of the starting forms.", "total_charge": -1, "method": {"search": "A learned potential (OrbMol-v2), with a correction for the solvent that we fitted to DFT, searched at random for the complexes, intermediates and saddles, with protons passing directly or by way of the other molecules. It kept only paths on which the named etchant breaks the named bond, though a water may bind the centre too, and which leave the cluster's other bonds whole. So an attack by another of the molecules, on another bond or on a capping group may be faster. Most of that search ran on a quicker network that we taught to copy the potential, which then refined the lowest. All structures are closed shells, so no path by way of radicals, or of the solid's own electrons and holes, was searched.", "structures_and_vibrations": "B3LYP-D4 in PySCF, in a C-PCM continuum of water with SMD's radii (but at least 2 Å for metals), then converged the lowest candidates, followed each saddle downhill to both its ends by relaxations in short steps, and gave the vibrations, by differences of its forces. Its basis is def2-SVP on H to F, and def2-TZVP on heavier atoms without the main groups' f functions, with diffuse functions on N, chalcogens and halogens. Every structure, vibration and energy here is from DFT or beyond. ", "energies": "Final energies are single points by PySCF, in the def2-TZVPD basis with density fitting, in SMD's continuum of water at 25 °C, with SMD18's radii for Br and I and at least 2 Å for each metal. Elements past Kr have def2's scalar-relativistic core potentials, and there is no other relativity, no spin–orbit coupling and no counterpoise correction. The second continuum is C-PCM, with 1.2 times the van der Waals radii (1.32 Å for H, and at least 2.4 Å for metals) and no surface tensions. The values in a vacuum are on the same structures. There most ions with two or more negative charges don't bind their last electrons, which only the basis holds in. CCSD(T) is a composite estimate of its basis limit in a vacuum, with ωB97M-V's solvation energy added: Hartree–Fock in quadruple zeta, MP2's correlation extrapolated from triple and quadruple zeta (both by PySCF), and Psi4's DLPNO-CCSD(T) less its local MP2 in triple zeta, with its normal cut-offs, but for a tight one on pairs and looser ones on triples. The bases are jun-cc-pV(n+d)Z for H, B to F and Al to Cl, cc-pwCVnZ for the d block, and aug-cc-pwCVnZ less its highest diffuse shell for the heavier p block, with core potentials from Cu on. The d block's outer cores and the heavier p block's d shells are correlated, and other cores are frozen. On 14 small reactions of ours, the local approximation was 0.014 eV (0.6% of their mean size) from canonical CCSD(T) on average, and at most 0.04 eV (3%), and bound every complex a little too weakly.", "charges_and_bond_orders": "Charges, Wiberg's bond orders (both in intrinsic atomic orbitals) and frontier levels are ωB97M-V's in SMD. Atoms are numbered by their lines in that point's own structure, and angles are in degrees.", "free_energies": "A free energy adds to each method's energy the zero-point and thermal terms of a rigid rotor and harmonic oscillator, with Grimme's free-rotor entropy for soft modes, at 1 mol/L. Each state is the lowest arrangement that was found for it, with no symmetry number or entropy of conformers, so values are for one bond. Changes of conformer and of hydrogen bonds, the moves of protons away from an intermediate's centre or within the reactants' and products' complexes, and a metal's uptake of water are all taken to be fast.", "barriers_and_rates": "The barrier is the largest rise in free energy along the path, from the separate reactants, their complex, or any intermediate that is reached before that rise's top. B3LYP-D4, with estimated thermal terms, judges which minima off the path are so reached. But where such a minimum seemed deep enough to raise the barrier, and its way in lay within about 30 kJ/mol of that top, ωB97M-V at 25 °C settles it for all methods. Every method's barrier is along the path that is lowest by ωB97M-V, which needn't be its own lowest. Rates are Eyring's, with no tunnelling or recrossing. The continuum is that of pure water at 25 °C at every temperature, which is a rough stand-in for a hot or concentrated bath, and its own entropy is counted in the energy. Bringing molecules together costs a gas's entropy here, so a barrier from the separate reactants probably grows too fast with temperature, by roughly 15 kJ/mol in 100 K, and these rates give no reliable activation energy."}, "known_errors": "These calculations missed their check against measurements, in every method. On 31 measured rates of molecules in water, ωB97M-V's barriers are 13 kJ/mol (17%) off on average, which is over a hundredfold in rate. It orders 49 of 53 clearly different pairs of molecules' rates rightly, but its differences are about as far off as the measured ones are large. Against 19 etch rates of Si, Ge and their compounds, each taken as one site's barrier, it's 27 kJ/mol (30%) off, and orders only 16 of 21 clear pairs rightly, so it doesn't predict selectivities. Its 22 activation energies are 30 kJ/mol (51%) too low on average. No molecule tested an oxidation, fluoride's attack on Si, or any bond of Si or Ge but Si–O, and nothing tested HfO₂, ZrO₂, a low-k film or any III–V compound but AlN. For bonds of Ge, ωB97M-V rightly makes SiGe slower than Si in TMAH, but with a barrier 40 kJ/mol (46%) too high. That of Ge in H₂O₂ is 57 (83%) too high, which wrongly makes it slower than Si there, though it really etches far faster. Water's own path also runs in such a bath, so a barrier above water's doesn't mean that this etchant slows the step. In our own tests, three new searches in place of the one, with an earlier and less thorough way of following them up, moved 102 barriers by 4 kJ/mol (6%) on average, 13 of them by over 10, and by at most 26. Converging and vibrating the structures again in a triple-zeta basis on every atom moved 21 smaller cases' barriers by 1.2 kJ/mol (1.4%) on average, and by at most 4. The forces leave out the grid's response. Adding it, on a finer grid, moved 34 structures' free energies by 0.3 kJ/mol on average (0.4% of a typical barrier), and by at most 3.", "separate_reactants": {"about": "The zero of every level is the cluster alone at 1 mol/L, and the etchant together with its waters at 1 mol/L, each in the continuum. The etchant's waters are arranged as in a further search, for forms with fewer hydrogen bonds, whose softer vibrations lower the free energy. ", "cluster": {"centre": "Ge2", "centre's_charge": 0.15, "centre's_neighbours": [{"atoms": "Ge2–H7", "group": "H, which leaves", "length_ang": 1.546, "bond_order": 0.97, "charge": -0.08}, {"atoms": "Ge2–Ge1", "group": "GeH₃", "length_ang": 2.437, "bond_order": 0.99, "charge": 0.28, "angle_from_the_leaving_atom": 110}, {"atoms": "Ge2–Ge3", "group": "GeH₃", "length_ang": 2.437, "bond_order": 0.99, "charge": 0.28, "angle_from_the_leaving_atom": 110}, {"atoms": "Ge2–H8", "group": "H", "length_ang": 1.546, "bond_order": 0.97, "charge": -0.08, "angle_from_the_leaving_atom": 107}], "highest_filled_eV": -9.348, "lowest_empty_eV": 1.337}, "etchant_with_its_waters": {"molecules": "OH⁻ + 6 H₂O", "highest_filled_eV": -10.06}}, "mechanism": "direct: no adduct of the new group was found to lie on the path", "lowest_path_found": [{"point": "the reactants' complex", "molecules": "Ge₃H₈ + OH⁻ + 6 H₂O", "free_energy_at_25_C_kJ_per_mol": {"ωB97M-V": 36.0, "PBE0-D3(BJ)": 31.8, "r²SCAN-D4": 32.2, "LC-ωPBE-D3(BJ)": 37.9, "ωB97M-V in C-PCM": 49.9}, "energy_without_thermal_terms_by_ωB97M-V_kJ_per_mol": -38.3, "centre": "Ge2", "centre's_charge": 0.14, "centre's_neighbours": [{"atoms": "Ge2–H4", "group": "H, which leaves", "length_ang": 1.544, "bond_order": 0.96, "charge": -0.08}, {"atoms": "Ge2–Ge1", "group": "GeH₃", "length_ang": 2.436, "bond_order": 1.0, "charge": 0.27, "angle_from_the_leaving_atom": 110}, {"atoms": "Ge2–Ge3", "group": "GeH₃", "length_ang": 2.435, "bond_order": 1.0, "charge": 0.27, "angle_from_the_leaving_atom": 110}, {"atoms": "Ge2–H15", "group": "H", "length_ang": 1.547, "bond_order": 0.97, "charge": -0.07, "angle_from_the_leaving_atom": 107}]}, {"point": "held point 1", "what": "No lower saddle was found for this part, in which Ge2–O9 forms and Ge2–H4 breaks. In its place this is the structure relaxed with Ge2–H4 held apart, from which DFT falls to the bonded side when it's let go.", "force_left_on_that_bond_eV_per_ang": 0.09, "free_energy_at_25_C_kJ_per_mol": {"ωB97M-V": 123.5, "PBE0-D3(BJ)": 126.1, "r²SCAN-D4": 123.3, "LC-ωPBE-D3(BJ)": 130.9, "ωB97M-V in C-PCM": 127.3}, "energy_without_thermal_terms_by_ωB97M-V_kJ_per_mol": 60.7, "centre": "Ge2", "centre's_charge": 0.54, "centre's_neighbours": [{"atoms": "Ge2–H4", "group": "H, which leaves", "length_ang": 3.107, "bond_order": 0.06, "charge": -0.59}, {"atoms": "Ge2–Ge1", "group": "GeH₃", "length_ang": 2.444, "bond_order": 0.96, "charge": 0.24, "angle_from_the_leaving_atom": 75}, {"atoms": "Ge2–Ge3", "group": "GeH₃", "length_ang": 2.444, "bond_order": 0.96, "charge": 0.26, "angle_from_the_leaving_atom": 83}, {"atoms": "Ge2–O9", "group": "OH", "length_ang": 1.866, "bond_order": 0.68, "charge": -0.86, "hydrogen_bonds_accepted": 1, "angle_from_the_leaving_atom": 168}, {"atoms": "Ge2–H15", "group": "H", "length_ang": 1.534, "bond_order": 0.95, "charge": -0.08, "angle_from_the_leaving_atom": 71}]}, {"point": "intermediate 1", "what": "an intermediate with the bond broken and a new group on the centre", "molecules": "Ge₃H₈O + H⁻ + 6 H₂O", "free_energy_at_25_C_kJ_per_mol": {"ωB97M-V": 120.0, "PBE0-D3(BJ)": 115.0, "r²SCAN-D4": 109.2, "LC-ωPBE-D3(BJ)": 129.8, "ωB97M-V in C-PCM": 115.9}, "energy_without_thermal_terms_by_ωB97M-V_kJ_per_mol": 48.2, "centre": "Ge2", "centre's_charge": 0.56, "centre's_neighbours": [{"atoms": "Ge2–H4", "group": "H, which leaves", "length_ang": 3.578, "bond_order": 0, "charge": -0.55}, {"atoms": "Ge2–Ge1", "group": "GeH₃", "length_ang": 2.435, "bond_order": 0.98, "charge": 0.27, "angle_from_the_leaving_atom": 140}, {"atoms": "Ge2–Ge3", "group": "GeH₃", "length_ang": 2.442, "bond_order": 0.96, "charge": 0.25, "angle_from_the_leaving_atom": 76}, {"atoms": "Ge2–O8", "group": "OH", "length_ang": 1.838, "bond_order": 0.73, "charge": -0.83, "hydrogen_bonds_accepted": 2, "angle_from_the_leaving_atom": 39}, {"atoms": "Ge2–H15", "group": "H", "length_ang": 1.549, "bond_order": 0.93, "charge": -0.1, "angle_from_the_leaving_atom": 97}]}, {"point": "saddle 1", "what": "Between the two ends of its descents, H25 moves from O8 to H4.", "unstable_mode_per_cm": "1357i", "that_mode_mostly_changes": ["H4–H25", "O8–H25"], "free_energy_at_25_C_kJ_per_mol": {"ωB97M-V": 124.0, "PBE0-D3(BJ)": 114.8, "r²SCAN-D4": 104.0, "LC-ωPBE-D3(BJ)": 132.5, "ωB97M-V in C-PCM": 117.9}, "energy_without_thermal_terms_by_ωB97M-V_kJ_per_mol": 61.7, "centre": "Ge2", "centre's_charge": 0.56, "centre's_neighbours": [{"atoms": "Ge2–H4", "group": "H₂, which leaves", "length_ang": 3.435, "bond_order": 0, "charge": -0.42}, {"atoms": "Ge2–Ge1", "group": "GeH₃", "length_ang": 2.439, "bond_order": 0.97, "charge": 0.25, "angle_from_the_leaving_atom": 141}, {"atoms": "Ge2–Ge3", "group": "GeH₃", "length_ang": 2.444, "bond_order": 0.95, "charge": 0.24, "angle_from_the_leaving_atom": 80}, {"atoms": "Ge2–O8", "group": "OH", "length_ang": 1.811, "bond_order": 0.79, "charge": -0.88, "hydrogen_bonds_accepted": 2, "angle_from_the_leaving_atom": 37}, {"atoms": "Ge2–H15", "group": "H", "length_ang": 1.553, "bond_order": 0.92, "charge": -0.11, "angle_from_the_leaving_atom": 97}], "other_changing_bonds": [{"atoms": "H4–H25", "length_ang": 1.059, "bond_order": 0.45}, {"atoms": "O8–H25", "length_ang": 1.198, "bond_order": 0.44}], "other_imaginary_modes_counted_as_real_per_cm": ["7i"]}, {"point": "the products' complex", "molecules": "Ge₃H₇O⁻ + H₂ + 6 H₂O", "free_energy_at_25_C_kJ_per_mol": {"ωB97M-V": 31.4, "PBE0-D3(BJ)": 32.2, "r²SCAN-D4": 20.5, "LC-ωPBE-D3(BJ)": 36.0, "ωB97M-V in C-PCM": 26.5}, "energy_without_thermal_terms_by_ωB97M-V_kJ_per_mol": -17.1, "centre": "Ge2", "centre's_charge": 0.58, "centre's_neighbours": [{"atoms": "Ge2–H4", "group": "H₂, which leaves", "length_ang": 4.23, "bond_order": 0, "charge": 0.0}, {"atoms": "Ge2–Ge1", "group": "GeH₃", "length_ang": 2.449, "bond_order": 0.94, "charge": 0.22}, {"atoms": "Ge2–Ge3", "group": "GeH₃", "length_ang": 2.446, "bond_order": 0.95, "charge": 0.22}, {"atoms": "Ge2–O5", "group": "O", "length_ang": 1.783, "bond_order": 0.86, "charge": -0.95, "hydrogen_bonds_accepted": 3}, {"atoms": "Ge2–H15", "group": "H", "length_ang": 1.557, "bond_order": 0.91, "charge": -0.12}]}], "barrier": {"at_25_C_kJ_per_mol": {"ωB97M-V": 124.0, "PBE0-D3(BJ)": 126.1, "r²SCAN-D4": 123.3, "LC-ωPBE-D3(BJ)": 132.5, "ωB97M-V in C-PCM": 127.3}, "range_over_the_methods_kJ_per_mol": 9.2, "that_range_as_percent_of_ωB97M-V's_barrier": 7, "by_ωB97M-V_it_runs": "from the separate reactants to saddle 1", "its_parts_by_ωB97M-V_kJ_per_mol": {"energy_in_a_vacuum": 12.2, "the_continuum": 49.5, "zero_point_energy": 1.6, "thermal_enthalpy": -4.6, "minus_T_times_entropy": 65.3}, "the_same_rise_by_the_structures'_B3LYP-D4_kJ_per_mol": 124.4}, "rates": [{"celsius": 25, "barrier_by_ωB97M-V_kJ_per_mol": 124.0, "log10_of_the_rate_per_second_with_1_mol_per_L_of_etchant": {"ωB97M-V": -8.9, "PBE0-D3(BJ)": -9.3, "r²SCAN-D4": -8.8, "LC-ωPBE-D3(BJ)": -10.4, "ωB97M-V in C-PCM": -9.5}, "log10_of_the_dilute_rate_constant_from_the_separate_reactants_by_ωB97M-V_L_per_mol_s": -8.9}, {"celsius": 80, "barrier_by_ωB97M-V_kJ_per_mol": 135.8, "log10_of_the_rate_per_second_with_1_mol_per_L_of_etchant": {"ωB97M-V": -7.2, "PBE0-D3(BJ)": -7.5, "r²SCAN-D4": -7.0, "LC-ωPBE-D3(BJ)": -8.5, "ωB97M-V in C-PCM": -7.6}}], "another_path": {"mechanism": "direct: no adduct of the new group was found to lie on the path", "points": ["the reactants' complex", {"point": "saddle 2", "what": "Between the two ends of its descents, Ge2–O9 forms, Ge2–H4 breaks, H23 moves from O7 to O10 and H29 moves from O10 to H4.", "unstable_mode_per_cm": "843i", "that_mode_mostly_changes": ["O10–H29", "H4–H29"], "free_energy_at_25_C_kJ_per_mol": {"ωB97M-V": 137.0, "PBE0-D3(BJ)": 131.5, "r²SCAN-D4": 122.3, "LC-ωPBE-D3(BJ)": 142.0, "ωB97M-V in C-PCM": 134.2}, "energy_without_thermal_terms_by_ωB97M-V_kJ_per_mol": 77.3, "centre": "Ge2", "centre's_charge": 0.47, "centre's_neighbours": [{"atoms": "Ge2–H4", "group": "H₂, which leaves", "length_ang": 2.191, "bond_order": 0.18, "charge": -0.31}, {"atoms": "Ge2–Ge1", "group": "GeH₃", "length_ang": 2.434, "bond_order": 0.97, "charge": 0.27, "angle_from_the_leaving_atom": 80}, {"atoms": "Ge2–Ge3", "group": "GeH₃", "length_ang": 2.435, "bond_order": 0.96, "charge": 0.27, "angle_from_the_leaving_atom": 80}, {"atoms": "Ge2–O9", "group": "OH", "length_ang": 1.936, "bond_order": 0.55, "charge": -0.84, "hydrogen_bonds_accepted": 2, "angle_from_the_leaving_atom": 175}, {"atoms": "Ge2–H15", "group": "H", "length_ang": 1.531, "bond_order": 0.94, "charge": -0.08, "angle_from_the_leaving_atom": 81}], "other_changing_bonds": [{"atoms": "H4–H29", "length_ang": 0.975, "bond_order": 0.52}, {"atoms": "O10–H29", "length_ang": 1.3, "bond_order": 0.36}]}, "the products' complex"], "barrier_at_25_C_kJ_per_mol": {"ωB97M-V": 137.0, "PBE0-D3(BJ)": 131.5, "r²SCAN-D4": 122.3, "LC-ωPBE-D3(BJ)": 142.0, "ωB97M-V in C-PCM": 134.2}}, "net_reaction": {"about": "That bond's reaction with the neutral reagent, between separate molecules in the continuum with no explicit water, each at 1 mol/L but for water, which is pure. Against eight measured equilibria, ωB97M-V's net reactions are 28 kJ/mol (109%) too favourable for the four in which HF replaces a borate's OH, and 6 (47%) off on average for the rest.", "smiles": "O + [GeH3][GeH2][GeH3] >> [H][H] + [OH][GeH]([GeH3])[GeH3]", "free_energy_at_25_C_kJ_per_mol": {"ωB97M-V": 6.4, "PBE0-D3(BJ)": 11.6, "r²SCAN-D4": 1.1, "LC-ωPBE-D3(BJ)": 10.6, "CCSD(T)": 9.6, "ωB97M-V in C-PCM": 5.1}, "energy_without_thermal_terms_by_ωB97M-V_kJ_per_mol": 19.8}, "other_saddles_or_held_points": {"about": "These are the structures' own B3LYP-D4 energies, with no thermal terms, above the reactants' complex. None is on the paths above.", "list": [{"between": ["the reactants' complex", "an adduct"], "is_a_saddle": true, "energy_kJ_per_mol": 86.3, "changing_bonds_ang": ["Ge–Ge 2.60", "Ge–O 2.22"]}]}, "starts_in_the_search": 8084, "series": ["Ge–H, with H or GeH₃ on the centre, in which what changes is the number of GeH₃ groups on the centre", "MH–H with two M′H₃ groups, in which what changes is the elements M and M′", "GeH(GeH₃)₂–H with each etchant"], "structures_ang": {"the separate cluster": ["Ge 0.078 -1.775 1.013", "Ge -0.942 0.286 0.205", "Ge 0.616 1.564 -1.163", "H 1.325 -1.458 1.865", "H -0.905 -2.591 1.881", "H 0.518 -2.656 -0.175", "H -2.202 -0.053 -0.624", "H -1.400 1.145 1.406", "H -0.028 2.865 -1.689", "H 1.074 0.728 -2.376", "H 1.867 1.945 -0.344"], "the reactants' complex": ["Ge 2.160 -1.397 2.179", "Ge 0.235 0.012 2.673", "Ge 0.694 2.385 2.378", "H -0.960 -0.403 1.786", "O -0.392 1.965 -2.095", "O 1.943 0.849 -1.216", "O 1.218 -1.695 -2.129", "O -1.067 -0.427 -3.342", "O -0.726 -2.548 -0.364", "O -2.317 1.480 -0.171", "O -2.524 -0.882 -1.199", "H 3.225 -1.237 3.285", "H 2.808 -1.021 0.834", "H 1.751 -2.884 2.118", "H -0.191 -0.232 4.140", "H 1.774 2.844 3.380", "H -0.578 3.225 2.625", "H 1.200 2.689 0.955", "H -0.624 1.184 -2.655", "H 1.929 0.840 -0.247", "H 1.109 1.320 -1.478", "H 1.530 -0.831 -1.775", "H 0.585 -2.029 -1.448", "H -0.248 -0.907 -3.096", "H -1.694 -0.631 -2.574", "H -0.521 -2.296 0.549", "H -1.473 -1.912 -0.654", "H -1.938 1.357 0.712", "H -1.041 1.900 -1.352", "H -3.415 -1.251 -1.282", "H -2.451 0.531 -0.535"], "held point 1": ["Ge -1.975 0.022 2.060", "Ge -0.883 1.202 0.220", "Ge 0.111 3.344 0.850", "H 1.438 0.056 1.938", "O 3.080 0.921 0.289", "O -3.238 -1.059 -1.326", "O -0.870 -2.528 -1.101", "O 2.751 -1.407 -1.190", "O -2.233 1.564 -1.016", "O 1.060 -2.129 0.898", "O 0.759 -1.328 -3.055", "H -1.802 -1.506 1.973", "H -1.433 0.507 3.419", "H -3.487 0.343 2.007", "H 0.029 0.342 -0.664", "H 0.507 3.352 2.339", "H 1.367 3.648 0.006", "H -0.918 4.470 0.611", "H 2.398 0.606 0.974", "H -2.966 -0.118 -1.264", "H 2.215 -1.832 -0.481", "H -0.287 -2.392 -0.321", "H -0.351 -2.147 -1.845", "H 2.689 1.726 -0.086", "H 2.942 -0.522 -0.798", "H -2.907 2.150 -0.637", "H 0.436 -0.416 -3.122", "H 1.250 -2.798 1.573", "H 1.192 -1.226 1.366", "H -2.402 -1.563 -1.192", "H 1.525 -1.279 -2.425"], "intermediate 1": ["Ge 3.414 -0.297 -2.056", "Ge 1.692 1.347 -1.540", "Ge 2.224 2.842 0.316", "H -1.386 1.605 0.266", "O -1.023 0.426 2.410", "O -1.064 -3.078 0.375", "O 0.878 -1.236 1.181", "O 0.261 0.322 -1.010", "O -2.886 -1.606 1.936", "O -1.616 -1.491 -1.885", "O -3.357 0.059 -0.320", "H 3.811 -1.057 -0.776", "H 2.896 -1.314 -3.094", "H 4.665 0.400 -2.627", "H 1.239 2.128 -2.799", "H 3.614 3.478 0.108", "H 2.244 2.037 1.630", "H 1.185 3.974 0.445", "H -0.967 1.073 3.129", "H -1.285 -2.636 -0.478", "H -0.310 -2.537 0.711", "H 0.765 -0.725 0.342", "H 0.330 -0.714 1.806", "H -1.169 0.967 1.562", "H -0.425 0.881 -0.498", "H -2.273 -0.904 2.252", "H -2.299 -2.215 1.430", "H -0.843 -0.899 -1.723", "H -2.345 -0.998 -1.440", "H -3.347 -0.539 0.461", "H -2.623 0.706 -0.113"], "saddle 1": ["Ge 3.462 -0.491 -1.842", "Ge 1.737 1.193 -1.470", "Ge 2.360 2.844 0.222", "H -1.292 1.603 0.097", "O -1.272 0.535 2.415", "O -1.052 -3.020 0.412", "O 0.785 -1.140 1.355", "O 0.284 0.301 -0.859", "O -3.037 -1.535 1.729", "O -1.397 -1.495 -1.919", "O -3.362 0.068 -0.566", "H 3.844 -1.164 -0.508", "H 2.960 -1.587 -2.808", "H 4.735 0.140 -2.446", "H 1.350 1.890 -2.802", "H 3.744 3.458 -0.082", "H 2.431 2.167 1.607", "H 1.336 3.997 0.305", "H -1.374 1.211 3.103", "H -1.195 -2.599 -0.469", "H -0.339 -2.462 0.807", "H 0.680 -0.623 0.508", "H 0.210 -0.642 1.969", "H -1.284 1.028 1.549", "H -0.543 1.011 -0.361", "H -2.471 -0.829 2.112", "H -2.390 -2.149 1.307", "H -0.686 -0.858 -1.630", "H -2.209 -1.042 -1.604", "H -3.376 -0.516 0.227", "H -2.639 0.706 -0.357"], "the products' complex": ["Ge 1.878 -0.891 -2.534", "Ge 0.514 -1.814 -0.720", "Ge -1.446 -3.001 -1.577", "H 0.905 -1.906 3.490", "O -0.057 -0.480 0.316", "O -2.344 -0.637 1.514", "O 1.611 1.144 1.349", "O 1.862 2.719 -0.859", "O -0.797 1.630 -1.109", "O -0.240 2.702 2.752", "O -2.440 2.118 1.079", "H 2.542 -2.007 -3.373", "H 3.008 0.013 -1.987", "H 1.024 -0.033 -3.493", "H 1.387 -2.787 0.126", "H -1.061 -4.168 -2.514", "H -2.299 -3.584 -0.427", "H -2.348 -2.035 -2.379", "H 0.644 -1.545 2.873", "H -2.935 -1.145 0.940", "H -1.443 -0.639 1.033", "H 2.336 0.670 1.781", "H 0.981 0.426 0.955", "H 2.353 2.209 -1.521", "H 1.889 2.155 -0.045", "H 0.036 2.143 -1.127", "H -0.533 0.792 -0.615", "H 0.457 2.159 2.319", "H -1.042 2.534 2.207", "H -1.899 2.096 0.253", "H -2.542 1.161 1.291"], "saddle 2": ["Ge 2.353 1.075 -1.020", "Ge 0.607 0.895 0.667", "Ge 1.002 1.936 2.832", "H 2.086 -0.487 1.506", "O 0.132 -1.176 -3.007", "O -2.798 -1.271 -0.683", "O -0.385 -2.736 -0.738", "O -1.775 0.782 -2.321", "O -0.817 1.992 -0.052", "O 1.654 -2.634 0.890", "O -3.022 0.901 1.088", "H 1.865 1.867 -2.253", "H 3.558 1.827 -0.413", "H 2.839 -0.311 -1.483", "H -0.245 -0.377 0.671", "H 0.579 0.993 3.979", "H 2.500 2.261 3.004", "H 0.203 3.252 2.974", "H -0.009 -1.763 -2.231", "H -1.949 -1.755 -0.572", "H -2.248 0.059 -1.851", "H 2.467 -2.905 0.436", "H 0.416 -2.709 -0.107", "H -0.473 -0.421 -2.836", "H -1.399 1.315 -1.578", "H -0.616 2.940 -0.017", "H -2.245 1.397 0.718", "H -0.542 -3.675 -0.918", "H 1.908 -1.407 1.239", "H -2.846 -0.623 0.056", "H -2.802 0.757 2.020"]}, "run_times": ["search by a learned potential (OrbMol-v2) plus a model of solvation (31 atoms): 1,020 s on 32 vCPUs (AMD EPYC).", "convergence of saddles, with the descents to their ends, by B3LYP-D4 in C-PCM water, in PySCF, 8 runs (31 atoms): 99 to 2,513 s each on 16 vCPUs (AMD EPYC, Intel Xeon).", "relaxation of the lowest candidates by B3LYP-D4 in C-PCM water, in PySCF, 3 runs (31 atoms): 736 to 806 s each on 16 vCPUs (AMD EPYC, Intel Xeon).", "vibrations by B3LYP-D4 in C-PCM water, in PySCF, 6 runs (31 atoms): 704 to 1,418 s each on 32 vCPUs (AMD EPYC).", "def2-TZVPD single points in PySCF, in four functionals in SMD water, and in ωB97M-V also in C-PCM and a vacuum, 10 runs (31 atoms): 650 to 922 s each on 8 vCPUs (AMD EPYC, Intel Xeon).", "search by a learned potential (OrbMol-v2) plus a model of solvation, 3 runs (11 to 20 atoms): 18 to 803 s each on 16 vCPUs (AMD EPYC).", "relaxation of the lowest candidates by B3LYP-D4 in C-PCM water, in PySCF, 5 runs (2 to 20 atoms): 12 to 267 s each on 4 vCPUs (AMD EPYC).", "vibrations by B3LYP-D4 in C-PCM water, in PySCF, 3 runs (2 to 11 atoms): 4 to 227 s each on 4 vCPUs (AMD EPYC).", "vibrations by B3LYP-D4 in C-PCM water, in PySCF, 2 runs (12 to 20 atoms): 214 to 323 s each on 16 vCPUs (AMD EPYC).", "search by a learned potential (OrbMol-v2) plus a model of solvation, 2 runs (2 to 3 atoms): 10 to 13 s each on 4 vCPUs (AMD EPYC).", "def2-TZVPD single points in PySCF, in four functionals in SMD water, and in ωB97M-V also in C-PCM and a vacuum, 5 runs (2 to 20 atoms): 5 to 290 s each on 4 vCPUs (AMD EPYC)."]}